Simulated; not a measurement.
{"formula": "HfNbSn", "space_group": "P4/nmm", "property": "orbital make-up of the electronic states", "method": {"name": "r²SCAN, with Löwdin's projections of the states", "program": "our DFT code", "known_error": "In our tests on 61 crystals, our DFT code and VASP agreed within 0.05 eV on a centre and 1 point on a share nine times in ten, but another choice of orbitals often changes a share by 10 to 60% of itself, and typically moves a centre by 0.1 eV, or by 0.3 for an early metal's d and 0.7 for a metal's p."}, "notes": ["Our DFT code projects the states on free atoms' orbitals, made orthogonal by Löwdin's method, and our own script averages over energy, so counts and shares are approximate.", "A shell's centre is the mean energy of the middle 80% of its filled states, over all its element's atoms, and its marks are the means around their 10% and 90% points. Its count includes its share of the bonds, so a formally empty shell has one too.", "Energies are from the Fermi level, and states are counted down to −17 eV. A shell may have gaps between its marks, so its centre is a mean and needn't be a level. Weight in a distant band can pull a mark far out, and the centre too.", "Densities of states are of both spins, and are converged to about 5%, except beside narrow peaks and in dips. Those at the Fermi level are averaged over about 0.1 eV, so beside a steep edge they take in its tail.", "The rest of the states lies in shells that aren't named, such as most elements' outer s, or in no orbital, as between the atoms. Most metals' empty p shells aren't projected on, so their neighbours' counts and shares take in part of that weight.", "These states are calculated without spin–orbit coupling, which would split Hf 5d and Sn 5p."], "caution": "The crystal's structure or ground state is in some doubt; see the notes after the results.", "values": {"filled_shells": {"Hf 5d": {"electrons_per_atom": 3.1, "centre_eV": -1.93, "lower_mark_eV": -5.7, "upper_mark_eV": -0.5}, "Nb 4d": {"electrons_per_atom": 4.3, "centre_eV": -2.0, "lower_mark_eV": -4.6, "upper_mark_eV": -0.6}, "Sn 5s": {"electrons_per_atom": 1.2, "centre_eV": -8.38, "lower_mark_eV": -9.4, "upper_mark_eV": -5.8}, "Sn 5p": {"electrons_per_atom": 3.0, "centre_eV": -3.12, "lower_mark_eV": -4.9, "upper_mark_eV": -1.4}}, "states_at_the_fermi_level_per_eV_per_atom": 0.43, "mean_states_per_eV_per_atom_in_ranges_from_the_fermi_level": {"−1.5 to 0 eV": 0.72, "−0.3 to 0 eV": 0.42, "0 to 0.3 eV": 0.4, "0 to 1.5 eV": 0.55}, "shares_at_the_fermi_level_percent": {"Nb 4d": 47, "Hf 5d": 42, "Sn 5p": 7, "the rest": 4}, "states_at_the_fermi_level_per_eV_per_atom_of_its_element": {"Hf 5d": 0.54, "Nb 4d": 0.61, "Sn 5s": 0.005, "Sn 5p": 0.083}}, "structure": {"origin_choice": 2, "cell": {"a": 3.988, "c": 7.85}, "sites": [["Hf", "2c", 0.25, 0.25, 0.3624], ["Nb", "2a", 0.75, 0.25, 0], ["Sn", "2c", 0.25, 0.25, 0.733]], "relaxed_in": "r²SCAN", "starting_structure": "a guess, made by putting other elements into a structure that a learned potential had relaxed, and scaling its cell"}, "ground_state": {"method": "r²SCAN", "program": "our DFT code", "energy_above_hull_meV_per_atom": 14, "magnetic_order": "none"}, "notes_on_the_results": {"notes": ["Within 1.5 eV of the Fermi level the density of states, per eV and atom and averaged over about 0.1 eV, is highest (1.03) at the lower end of that range. Within 1.5 eV of the Fermi level it is lowest (0.33) at +0.30 eV.", "The remaining notes are on the crystal's structure and ground state.", "The crystal lies 14 meV per atom above another structure of this formula, one from Alexandria in space group I4/mmm."]}, "run_times": {"this_property": ["Our DFT code, r²SCAN single point with density of states (6 atoms, 405 k-points, 2,601-point k-mesh for the density of states): 54 s on 4 vCPUs (Intel Xeon)."]}}